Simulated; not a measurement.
{"formula": "Bi2InO4Br", "space_group": "P4/mmm", "property": "relaxed structure and formation energy", "method": {"name": "r²SCAN", "program": "dft", "known_error": "On oxides and halides in our tests, it missed measured formation enthalpies by 0.07 eV per atom and volumes by 1% on average. Its competing phases and elements may have used any of our builds. Put on one zero, their energies agreed within 0.13 meV per atom in nine of ten, but about one magnetic run in fifty ended in another state."}, "notes": ["A learned potential took the relaxation's first steps, and DFT finished it. No distortion of lower symmetry was looked for, except any that an order of spins or orbitals brings, so the crystal may be unstable against one.", "The values with spin–orbit coupling rest on a further run, with no atom moved. All the others leave it out. In our tests on four compounds of Pb, formation energies lay 0.12 eV per atom below measured enthalpies on average without the coupling, and 0.03 below with it.", "The hull is built from a list of measured and predicted phases of these elements, in the same method. Most of those were relaxed by a learned potential and then loosely by DFT, which in a few left the potential's cell as it was.", "Without spin–orbit coupling, which lowers free atoms of Tl, Pb, Bi and Po, the cohesive energy is too high.", "Our list of phases has no other structure of this formula, so none was compared.", "The gap of an oxide of Zn, Cd, In or tetravalent Sn in r²SCAN is often half the real one.", "With spin–orbit coupling a gap in r²SCAN is usually too narrow, so it needn't be nearer the real one than the gap without."], "structure": {"cell": {"a": 3.823, "c": 9.25}, "sites": [["Bi", "2g", 0, 0, 0.2646], ["In", "1c", 0.5, 0.5, 0], ["O", "4i", 0, 0.5, 0.1427], ["Br", "1d", 0.5, 0.5, 0.5]], "relaxed_in": "r²SCAN", "before_relaxation": {"source": "a calculated one, made by putting other elements into a structure from the Materials Project or the Crystallography Open Database and relaxing it with the learned potential PET-OMat", "space_group": "P4/mmm", "cell": {"a": 3.879, "c": 9.31}, "sites": [["Bi", "2g", 0, 0, 0.2653], ["In", "1c", 0.5, 0.5, 0], ["O", "4i", 0, 0.5, 0.1433], ["Br", "1d", 0.5, 0.5, 0.5]]}}, "values": {"formation_energy_eV_per_atom": -1.453, "energy_above_hull_meV_per_atom": 18, "cohesive_energy_eV_per_atom": 3.91, "band_gap_eV": 1.98, "gap_is_direct": false, "least_direct_gap_eV": 2.52, "density_g_per_cm3": 8.31, "volume_Å3_per_atom": 16.9, "magnetic_order": "none", "formation_energy_with_spin_orbit_eV_per_atom": -1.343, "band_gap_with_spin_orbit_eV": 1.75, "least_direct_gap_with_spin_orbit_eV": 2.29, "dimensions_of_bonding": 3, "is_polar": false, "nearest_neighbours_Å": {"Bi–O": 2.22, "In–O": 2.32, "Bi–Br": 3.47}, "neighbours": {"Bi": "4 O at 2.22 Å and 4 Br at 3.47 Å", "In": "8 O at 2.32 Å [InO₈ cube]", "O": "2 Bi at 2.22 Å and 2 In at 2.32 Å", "Br": "8 Bi at 3.47 Å"}, "shortest_distances_of_other_pairs_Å": {"Bi–In": 3.65, "Bi–Bi": 3.82, "In–In": 3.82}, "lowest_mixture_of_other_formulas": [{"formula": "Bi4O5Br2", "space_group": "P2_1", "share_of_atoms": 0.688, "formation_energy_eV_per_atom": -1.297, "structure_is_from": "the Materials Project"}, {"formula": "In2O3", "space_group": "Ia-3", "share_of_atoms": 0.312, "formation_energy_eV_per_atom": -1.851, "structure_is_from": "the Materials Project"}], "energy_above_that_mixture_meV_per_atom": 18}, "notes_on_the_results": {"notes": ["Through its 4 O and 4 Br, Bi shares faces with 5 Bi, edges with 4 Bi and 4 In, and corners with 8 Bi. Through its 8 O, In shares edges with 8 Bi and 4 In.", "The formation energy is relative to rhombohedral Bi, tetragonal In, O₂ molecules and solid Br₂.", "No moments survive from a start with parallel spins.", "The band gap is indirect, from R to Γ. The least direct gap lies at Γ."]}, "run_times": {"relaxation_and_ground_state": ["The learned potential PET-MAD, first guess at the structure, which DFT may not use (8 atoms): 11 s on 4 vCPUs (Intel Xeon).", "r²SCAN single point, 2 runs (8 atoms): 6 s (75 k-points) and 10 s (72 k-points, spin-polarised) on 4 vCPUs (Intel Xeon).", "r²SCAN relaxation, 2 runs (8 atoms): 10 s (294 k-points, 2 steps) and 18 s (72 k-points, 6 steps) on 4 vCPUs (Intel Xeon).", "r²SCAN single point with band energies, 3 runs (8 atoms, 72 k-points): from 7 s (bands at 7 k-points) to 14 s (bands at 14 k-points) on 4 vCPUs (Intel Xeon), summing to 31 s.", "r²SCAN+SOC single point with band energies (8 atoms, 75 k-points, bands at 12 k-points): 14 s on 4 vCPUs (Intel Xeon).", "r²SCAN+SOC single point with band energies (8 atoms, 75 k-points, with a search for the band edges over many further k-points): 3 s on 16 vCPUs (AMD EPYC).", "Together these used 7.5 vCPU-minutes."]}}